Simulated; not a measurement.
{"series": "Responses to fields and strains: AlN with 8 X on cation sites and 8 Si on cation sites, in a cell of 48 formula units, as a film at +2% strain", "what_changes": "the element X", "about": "These values are gathered from the members' own records, and the series may have further members that aren't given here. A pair of members is compared in the methods that have both. The methods disagree on it if two put it in opposite orders, each by more than any stated margin, and it's otherwise too close to tell if one is within that margin. Signs are counted likewise. A percentage is null where the mean size is within the margin. Agreement between methods doesn't show that they're right.", "quantities": [{"quantity": "the wurtzite phase's static permittivity along c", "methods_and_checks": ["DFT, for one domain at 0 K, from structures that the learned potential PET-MAD proposed. Each functional has its own relaxations. Against measurements, the static permittivity of stress-free cells in r²SCAN+rVV10 had errors of −35 to +15% (9 values) in AlN and its alloys."], "members": [{"member": "Mg", "r²SCAN+rVV10": 9.75, "r²SCAN": 9.77, "PBEsol": 10.51, "LDA": 10.23}, {"member": "Ca", "r²SCAN+rVV10": 10.73, "r²SCAN": 10.87, "PBEsol": 11.51, "LDA": 11.16}, {"member": "Zn", "r²SCAN+rVV10": 10.01, "r²SCAN": 10.05, "PBEsol": 10.77, "LDA": 10.45}], "agreement": {"margin": 0.05, "all methods": {"on_each_member's_sign": {"agree": 3, "disagree": 0}, "on_each_pair's_order": {"agree": 3, "disagree": 0}}, "r²SCAN against r²SCAN+rVV10": {"on_each_member's_sign": {"agree": 3, "disagree": 0}, "on_each_pair's_order": {"agree": 3, "disagree": 0}, "mean_difference": 0.0667, "mean_absolute_difference_as_percent_of_the_mean_size": 0.7, "mean_absolute_difference_in_changes_between_members_as_percent_of_their_mean_size": 12.2}, "PBEsol against r²SCAN+rVV10": {"on_each_member's_sign": {"agree": 3, "disagree": 0}, "on_each_pair's_order": {"agree": 3, "disagree": 0}, "mean_difference": 0.767, "mean_absolute_difference_as_percent_of_the_mean_size": 7.5, "mean_absolute_difference_in_changes_between_members_as_percent_of_their_mean_size": 2.0}, "LDA against r²SCAN+rVV10": {"on_each_member's_sign": {"agree": 3, "disagree": 0}, "on_each_pair's_order": {"agree": 3, "disagree": 0}, "mean_difference": 0.45, "mean_absolute_difference_as_percent_of_the_mean_size": 4.4, "mean_absolute_difference_in_changes_between_members_as_percent_of_their_mean_size": 5.1}}}, {"quantity": "the wurtzite phase's e33, in C/m²", "methods_and_checks": ["DFT, for one domain at 0 K, from structures that the learned potential PET-MAD proposed. Each functional has its own relaxations. Against measurements, the constants e of stress-free cells in r²SCAN+rVV10 had errors of −13 to +24% (14 values) in AlN and its alloys."], "members": [{"member": "Mg", "r²SCAN+rVV10": 1.86, "r²SCAN": 1.79, "PBEsol": 1.95, "LDA": 2.02}, {"member": "Ca", "r²SCAN+rVV10": 1.48, "r²SCAN": 1.38, "PBEsol": 1.62, "LDA": 1.73}, {"member": "Zn", "r²SCAN+rVV10": 1.55, "r²SCAN": 1.49, "PBEsol": 1.64, "LDA": 1.71}], "agreement": {"margin": 0.015, "all methods": {"on_each_member's_sign": {"agree": 3, "disagree": 0}, "on_each_pair's_order": {"agree": 2, "disagree": 1}}, "r²SCAN against r²SCAN+rVV10": {"on_each_member's_sign": {"agree": 3, "disagree": 0}, "on_each_pair's_order": {"agree": 3, "disagree": 0}, "mean_difference": -0.0767, "mean_absolute_difference_as_percent_of_the_mean_size": 4.7, "mean_absolute_difference_in_changes_between_members_as_percent_of_their_mean_size": 10.5}, "PBEsol against r²SCAN+rVV10": {"on_each_member's_sign": {"agree": 3, "disagree": 0}, "on_each_pair's_order": {"agree": 3, "disagree": 0}, "mean_difference": 0.107, "mean_absolute_difference_as_percent_of_the_mean_size": 6.5, "mean_absolute_difference_in_changes_between_members_as_percent_of_their_mean_size": 13.2}, "LDA against r²SCAN+rVV10": {"on_each_member's_sign": {"agree": 3, "disagree": 0}, "on_each_pair's_order": {"agree": 2, "disagree": 1}, "mean_difference": 0.19, "mean_absolute_difference_as_percent_of_the_mean_size": 11.7, "mean_absolute_difference_in_changes_between_members_as_percent_of_their_mean_size": 23.7}}}, {"quantity": "the wurtzite phase's d33 with its plane clamped, in pm/V", "methods_and_checks": ["DFT, for one domain at 0 K, from structures that the learned potential PET-MAD proposed. Each functional has its own relaxations. Against measurements, the constants d of stress-free cells in r²SCAN+rVV10 had errors of −22 to +28% (9 values) in AlN and its alloys."], "members": [{"member": "Mg", "r²SCAN+rVV10": 6.33, "r²SCAN": 6.11, "PBEsol": 7.3, "LDA": 7.26}, {"member": "Ca", "r²SCAN+rVV10": 5.56, "r²SCAN": 5.22, "PBEsol": 6.66, "LDA": 6.78}, {"member": "Zn", "r²SCAN+rVV10": 4.6, "r²SCAN": 4.44, "PBEsol": 5.28, "LDA": 5.2}], "agreement": {"margin": 0.05, "all methods": {"on_each_member's_sign": {"agree": 3, "disagree": 0}, "on_each_pair's_order": {"agree": 3, "disagree": 0}}, "r²SCAN against r²SCAN+rVV10": {"on_each_member's_sign": {"agree": 3, "disagree": 0}, "on_each_pair's_order": {"agree": 3, "disagree": 0}, "mean_difference": -0.24, "mean_absolute_difference_as_percent_of_the_mean_size": 4.4, "mean_absolute_difference_in_changes_between_members_as_percent_of_their_mean_size": 10.4}, "PBEsol against r²SCAN+rVV10": {"on_each_member's_sign": {"agree": 3, "disagree": 0}, "on_each_pair's_order": {"agree": 3, "disagree": 0}, "mean_difference": 0.917, "mean_absolute_difference_as_percent_of_the_mean_size": 16.7, "mean_absolute_difference_in_changes_between_members_as_percent_of_their_mean_size": 24.3}, "LDA against r²SCAN+rVV10": {"on_each_member's_sign": {"agree": 3, "disagree": 0}, "on_each_pair's_order": {"agree": 3, "disagree": 0}, "mean_difference": 0.917, "mean_absolute_difference_as_percent_of_the_mean_size": 16.7, "mean_absolute_difference_in_changes_between_members_as_percent_of_their_mean_size": 35.8}}}, {"quantity": "the wurtzite phase's thickness coupling kt², in %", "methods_and_checks": ["DFT, for one domain at 0 K, from structures that the learned potential PET-MAD proposed. Each functional has its own relaxations. Against measurements, the coupling of stress-free cells in r²SCAN+rVV10 had errors of −4 to +94% (7 values) in AlN and its alloys."], "members": [{"member": "Mg", "r²SCAN+rVV10": 12.0, "r²SCAN": 11.3, "PBEsol": 13.2, "LDA": 14.0}, {"member": "Ca", "r²SCAN+rVV10": 8.0, "r²SCAN": 7.0, "PBEsol": 9.6, "LDA": 10.6}, {"member": "Zn", "r²SCAN+rVV10": 7.5, "r²SCAN": 6.9, "PBEsol": 8.3, "LDA": 8.8}], "agreement": {"margin": 0.15, "all methods": {"on_each_member's_sign": {"agree": 3, "disagree": 0}, "on_each_pair's_order": {"agree": 2, "disagree": 0, "too_close_to_tell": 1}}, "r²SCAN against r²SCAN+rVV10": {"on_each_member's_sign": {"agree": 3, "disagree": 0}, "on_each_pair's_order": {"agree": 2, "disagree": 0, "too_close_to_tell": 1}, "mean_difference": -0.767, "mean_absolute_difference_as_percent_of_the_mean_size": 8.4, "mean_absolute_difference_in_changes_between_members_as_percent_of_their_mean_size": 8.9}, "PBEsol against r²SCAN+rVV10": {"on_each_member's_sign": {"agree": 3, "disagree": 0}, "on_each_pair's_order": {"agree": 3, "disagree": 0}, "mean_difference": 1.2, "mean_absolute_difference_as_percent_of_the_mean_size": 13.1, "mean_absolute_difference_in_changes_between_members_as_percent_of_their_mean_size": 17.8}, "LDA against r²SCAN+rVV10": {"on_each_member's_sign": {"agree": 3, "disagree": 0}, "on_each_pair's_order": {"agree": 3, "disagree": 0}, "mean_difference": 1.97, "mean_absolute_difference_as_percent_of_the_mean_size": 21.5, "mean_absolute_difference_in_changes_between_members_as_percent_of_their_mean_size": 28.9}}}, {"quantity": "the wurtzite phase's C33, in GPa", "methods_and_checks": ["DFT, for one domain at 0 K, from structures that the learned potential PET-MAD proposed. Each functional has its own relaxations. Against measurements, the stiffness of stress-free cells in r²SCAN+rVV10 had errors of −16 to +14% (19 values) in AlN and its alloys."], "members": [{"member": "Mg", "r²SCAN+rVV10": 293.0, "r²SCAN": 294.0, "PBEsol": 267.0, "LDA": 279.0}, {"member": "Ca", "r²SCAN+rVV10": 266.0, "r²SCAN": 263.0, "PBEsol": 243.0, "LDA": 255.0}, {"member": "Zn", "r²SCAN+rVV10": 337.0, "r²SCAN": 337.0, "PBEsol": 311.0, "LDA": 328.0}], "agreement": {"margin": 1.5, "all methods": {"on_each_member's_sign": {"agree": 3, "disagree": 0}, "on_each_pair's_order": {"agree": 3, "disagree": 0}}, "r²SCAN against r²SCAN+rVV10": {"on_each_member's_sign": {"agree": 3, "disagree": 0}, "on_each_pair's_order": {"agree": 3, "disagree": 0}, "mean_difference": -0.667, "mean_absolute_difference_as_percent_of_the_mean_size": 0.4, "mean_absolute_difference_in_changes_between_members_as_percent_of_their_mean_size": 5.6}, "PBEsol against r²SCAN+rVV10": {"on_each_member's_sign": {"agree": 3, "disagree": 0}, "on_each_pair's_order": {"agree": 3, "disagree": 0}, "mean_difference": -25.0, "mean_absolute_difference_as_percent_of_the_mean_size": 8.4, "mean_absolute_difference_in_changes_between_members_as_percent_of_their_mean_size": 4.2}, "LDA against r²SCAN+rVV10": {"on_each_member's_sign": {"agree": 3, "disagree": 0}, "on_each_pair's_order": {"agree": 3, "disagree": 0}, "mean_difference": -11.3, "mean_absolute_difference_as_percent_of_the_mean_size": 3.8, "mean_absolute_difference_in_changes_between_members_as_percent_of_their_mean_size": 7.0}}}]}